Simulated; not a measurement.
{"formula": "LaBO3", "space_group": "Pnma", "property": "dielectric response", "method": {"name": "r²SCAN perturbation theory, at 0 K", "program": "dft", "known_error": "In our tests against measurements, in r²SCAN, electronic permittivities of main-group and closed-shell compounds were typically 4% too high (65 crystals), and static ones under 20 were 4% off (85, mostly measured at room temperature)."}, "notes": ["The indices and the reflectance, at normal incidence, hold well below the gap and above the vibrations, and the polarisability is by Clausius and Mossotti's relation. A single permittivity is a mean over directions, and the single index and the reflectance follow from the mean electronic permittivity. The principal indices are listed lowest first, and the birefringence is their spread.", "Tensors have x along a and y in the plane of a and b, and a Born tensor is that of the atom at its site's listed position, with a row for each direction of the field. An element's sites are numbered in the structure's order.", "The listed frequencies are harmonic, at Γ and transverse, with each degenerate set given once. Stability away from Γ wasn't calculated.", "The remaining notes are on the crystal's structure and ground state.", "The gap in r²SCAN is typically 20 to 30% too narrow, by our tests."], "structure": {"cell": {"a": 5.864, "b": 5.116, "c": 8.266}, "sites": [["La", "4c", 0.2436, 0.25, 0.0845], ["B", "4c", 0.0825, 0.25, 0.7395], ["O", "4c", 0.0958, 0.25, 0.5742], ["O", "8d", 0.0869, 0.0183, 0.8236]], "relaxed_in": "r²SCAN", "starting_structure": "a measured one from the Crystallography Open Database"}, "values": {"static_permittivity": 14.1, "electronic_permittivity": 3.59, "ionic_permittivity": 10.5, "refractive_index": 1.89, "principal_refractive_indices": [1.828, 1.924, 1.927], "birefringence": 0.099, "reflectance_below_the_gap": 0.095, "electronic_polarisability_Å3_per_formula_unit": 6.85, "static_permittivity_tensor": [[13.0, 0, 0], [0, 15.4, 0], [0, 0, 13.9]], "electronic_permittivity_tensor": [[3.34, 0, 0], [0, 3.71, 0], [0, 0, 3.7]], "born_charges_e": [{"site": "La", "mean": 4.16, "tensor": [[4.12, 0, 0.13], [0, 4.18, 0], [-0.18, 0, 4.18]]}, {"site": "B", "mean": 2.0, "tensor": [[0.67, 0, 0.05], [0, 2.65, 0], [-0.02, 0, 2.66]]}, {"site": "O1", "mean": -2.02, "tensor": [[-1.64, 0, -0.34], [0, -1.94, 0], [-0.44, 0, -2.47]]}, {"site": "O2", "mean": -2.07, "tensor": [[-1.58, -0.23, 0.13], [-0.34, -2.45, 0.13], [0.22, 0.17, -2.18]]}], "infrared_active_frequencies_cm-1": [112, 127, 169, 181, 184, 209, 212, 230, 244, 334, 345, 584, 601, 629, 702, 778, 944, 946, 1268, 1285, 1290], "permittivity_that_each_adds": [0.13, 0.78, 2.03, 1.71, 0.27, 1.01, 2.62, 0.03, 1.33, 0.0, 0.01, 0.02, 0.04, 0.0, 0.13, 0.0, 0.01, 0.0, 0.2, 0.19, 0.0], "other_optical_frequencies_cm-1": [102, 109, 110, 120, 122, 140, 150, 171, 176, 184, 192, 203, 204, 214, 221, 238, 256, 271, 272, 297, 310, 329, 571, 582, 588, 597, 622, 703, 774, 936, 947, 1241, 1253, 1275, 1282, 1377], "highest_polar_longitudinal_frequency_cm-1": 1389}, "measured": ["Measured: refractive index 1.877 (powder, at 589 nm, middle principal value, grain immersion in white light).", "Measured: refractive index 1.856 (at 589 nm, middle principal value).", "Measured: refractive index 1.882 (at 589 nm, greatest principal value).", "Measured: static permittivity 12.5 (ceramic, microwave frequency, sintered at about 1200 C).", "Measured: static permittivity 12.5 (ceramic, at microwave frequency)."], "ground_state": {"method": "r²SCAN", "program": "dft", "energy_above_hull_meV_per_atom": 0, "magnetic_order": "none"}, "notes_on_the_results": {"notes": ["Of the 10.5 that the ions add to the mean permittivity, 2.62 comes from the vibration at 212 cm⁻¹ (kinetic energy 75% O and 19% La), 2.03 from that at 169 cm⁻¹ (62% La and 30% O) and 1.71 from that at 181 cm⁻¹ (71% O and 21% La). The lowest vibration that adds 0.1 or more is at 112 cm⁻¹ (90% La), and adds 0.13. The polar vibrations' mean frequency, weighted by what each adds and taken over inverse squares, is 189 cm⁻¹.", "The lowest optical vibration's kinetic energy is 99% La, and the highest one's 72% B and 28% O.", "The structure's symmetry forbids piezoelectricity."]}, "run_times": {"this_property": ["r²SCAN DFPT Γ-point phonons, permittivity and Born charges with their ground state (20 atoms, 36 k-points, further k-points of its own for the field's response): 32 s on 16 vCPUs (AMD EPYC)."]}}